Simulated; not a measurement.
{"series": "A molecule breaks one of a surface atom's bonds (the proton's relay: none; the surface: amorphous Si₃N₄ with 4.3 NH₂ and 4.3 NH per nm²; the site: 2; the bond: to *NH (a back bond); the atom's end groups: F; the atom's bonds to the solid: 3)", "what_changes": "the etchant", "about": "These values are gathered from the members' own records, and the series may have further members that aren't given here. A pair of members is compared in the methods that have both. The methods disagree on it if two put it in opposite orders, each by more than any stated margin, and it's otherwise too close to tell if one is within that margin. Signs are counted likewise. A percentage is null where the mean size is within the margin. Agreement between methods doesn't show that they're right.", "quantities": [{"quantity": "the adsorption energy, in eV", "methods_and_checks": ["Plane-wave PAW DFT on slabs in VASP 6.6.1, with no zero-point terms. A learned potential proposed the structures, r²SCAN+rVV10 converged them, and any other method is a single point on those. Where 17 saddles from the same search were set against experiments, mostly for small molecules on silicon and metals, r²SCAN+rVV10's energy from the gas was off by 0.38 eV on average (70% of their mean size), and too low in 16. Against seven measured activation energies of eliminations from silanes, halodisilanes and germanes in the gas, r²SCAN+rVV10 with zero-point terms was off by 0.18 eV on average (8%), and missed our mark on the changes between like reactions (0.28 eV off, or about 100% of their mean size). On those molecules ωB97M-V (7%) and CCSD(T) (5%) met our marks. The highest step of one atom's removal didn't predict the measured activation energies of eight whole etches of Si and SiO₂, and missed our mark. Three of those, all by halogens or their atoms, had a stage for which no path to a stable product was found, and the other five were off by 0.8 eV on average (about 80%). These checks, and any counts of repeated searches, are from calculations in our DFT code, another code. The quickest 26 of 28 steps that were searched afresh in both codes had the same sort of outcome, though in one a search found only a part of the path. Their r²SCAN+rVV10 barriers and other energies differed by a mean 0.018 eV (under 2%), and by at most 0.05 eV but for two reaction energies (0.13 and 0.28 eV), whose searches probably found different products. The other 2 weren't compared. RPBE has no dispersion term, so can put a state that dispersion binds, as it does a large adsorbed molecule, far too high. The methods' agreement is therefore also counted without it."], "members": [{"member": "HCl", "note": "Its own record lists a doubt. The bond may stay as a dative one, so this is an addition across it. In its adsorbed complex a proton is shared or has passed to a base.", "r²SCAN+rVV10": -1.14, "HSE06-D3(BJ)": -1.17, "rev-vdW-DF2": -1.09, "RPBE": -0.61}, {"member": "HF", "note": "Its own record lists a doubt. In its adsorbed complex a proton is shared or has passed to a base.", "r²SCAN+rVV10": -0.78, "HSE06-D3(BJ)": -0.71, "rev-vdW-DF2": -0.78, "RPBE": -0.4}, {"member": "H₂O", "note": "Its own record lists a doubt. The bond may stay as a dative one, so this is an addition across it.", "r²SCAN+rVV10": -0.71, "HSE06-D3(BJ)": -0.67, "rev-vdW-DF2": -0.65, "RPBE": -0.22}], "agreement": {"margin": 0.03, "all methods but RPBE": {"on_each_member's_sign": {"agree": 3, "disagree": 0}, "on_each_pair's_order": {"agree": 3, "disagree": 0}}, "all methods": {"on_each_member's_sign": {"agree": 3, "disagree": 0}, "on_each_pair's_order": {"agree": 3, "disagree": 0}}, "HSE06-D3(BJ) against r²SCAN+rVV10": {"on_each_member's_sign": {"agree": 3, "disagree": 0}, "on_each_pair's_order": {"agree": 3, "disagree": 0}, "mean_difference": 0.0267, "mean_absolute_difference_as_percent_of_the_mean_size": 5.3, "mean_absolute_difference_in_changes_between_members_as_percent_of_their_mean_size": 23.3}, "rev-vdW-DF2 against r²SCAN+rVV10": {"on_each_member's_sign": {"agree": 3, "disagree": 0}, "on_each_pair's_order": {"agree": 3, "disagree": 0}, "mean_difference": 0.0367, "mean_absolute_difference_as_percent_of_the_mean_size": 4.2, "mean_absolute_difference_in_changes_between_members_as_percent_of_their_mean_size": 14.0}, "RPBE against r²SCAN+rVV10": {"on_each_member's_sign": {"agree": 3, "disagree": 0}, "on_each_pair's_order": {"agree": 3, "disagree": 0}, "mean_difference": 0.467, "mean_absolute_difference_as_percent_of_the_mean_size": 53.2, "mean_absolute_difference_in_changes_between_members_as_percent_of_their_mean_size": 34.9}}}]}